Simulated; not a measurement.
{"formula": "Sr2PdAu2", "space_group": "C2/m", "property": "optical response and colour of a metal", "method": {"name": "r²SCAN", "program": "dft", "known_error": "In our tests on 21 metals, its reflectance near 633 nm missed the measured one by 4 percentage points in the median, but by 19 to 28 in copper, TiN and AuAl₂, and in an earlier test by 38 in VN."}, "notes": ["The spectrum is that of independent particles, without local fields or spin–orbit coupling. The free electrons' damping isn't calculated, but taken as 0.1 eV. The transitions between bands are smeared by 0.1 eV, and their lifetimes, which would smooth peaks and dips, are left out.", "A reflectance is a flat surface's at normal incidence, and the colour is that of its mirror reflection in daylight. They and ε are means over polarisations. The film is free-standing and has that mean ε, and the sunlight is AM1.5G. The sphere is far smaller than the wavelength, and a value for a range is a mean over photon energy.", "r²SCAN puts the filled d bands of Au too high, so any transitions from them begin too low, in a true metal by some tenths of an eV.", "The lowest plasmon is taken as the first energy at which ε₁ rises through zero with an ε₂ under 2, or under 5 if that zero is sharp. The strongest peak of energy loss can lie far higher."], "values": {"unscreened_plasma_energy_of_free_electrons_eV": 3.4, "least_unscreened_plasma_energy_over_polarisations_eV": 2.94, "polarisation_of_plasmon_and_onset": "in the direction in which the crystal conducts best", "lowest_plasmon_eV": 7.52, "interband_onset_eV": null, "reflectance_percent": {"450 nm": 39, "550 nm": 43, "633 nm": 45, "650 nm": 45}, "permittivity_at_633_nm": {"ε1": -0.32, "ε2": 10}, "interband_ε2": {"0.5 eV": 48, "0.75 eV": 32, "1 eV": 17, "1.25 eV": 11, "1.5 eV": 12, "2 eV": 9.9, "3 eV": 7.7, "5 eV": 4.2}, "plasmonic_quality_−ε1/ε2_at_633_nm": 0.03, "colour_CIELAB": {"L*": 72, "a*": -1, "b*": 4, "C*": 4}, "sunlight_absorbed_by_an_opaque_piece_percent": 49, "daylight_through_a_10_nm_film_percent": 41, "width_of_hyperbolic_range_eV": 0.0, "absorption_of_a_small_sphere_in_water_um2_per_um3": {"400 to 700 nm": 25, "700 to 1350 nm": 10}, "mean_interband_ε2_from_800_to_2500_nm": 22}, "structure": {"cell": {"a": 11.41, "b": 4.427, "c": 11.949, "beta": 118.08}, "sites": [["Sr", "4i", 0.0476, 0, 0.3591], ["Sr", "4i", 0.1968, 0, 0.1134], ["Pd", "4i", 0.2779, 0, 0.6864], ["Au", "4i", 0.3667, 0, 0.4176], ["Au", "4i", 0.4771, 0, 0.1095]], "relaxed_in": "r²SCAN", "starting_structure": "a calculated one from the Alexandria database"}, "ground_state": {"method": "r²SCAN", "program": "dft", "energy_above_hull_meV_per_atom": 18, "magnetic_order": "none"}, "notes_on_the_results": {"notes": ["The free electrons' plasma energy is 3.40 eV (4.0 at 43° from c, 3.2 along b and 2.9 at 15° from a). The plasmon is given for light polarised in the direction in which the crystal conducts best. That polarisation's ε₁ first rises through zero at 6.01 eV, but with an ε₂ of 2.8 that is too damped to count as a plasmon. With such a loss a zero counts only if its width is under a fifth of its energy, and this one's width is 3.52 eV. The lowest zero that is sharp, or has little loss, is the plasmon at 7.52 eV.", "For light polarised in the direction in which the crystal conducts best, the ε₂ of the transitions between bands is already over 1 at 0.3 eV, the lowest energy that is looked at, so no onset is given. A clear window, in which it stays under 1 just above the plasmon, is looked for only where the plasmon lies under 5 eV.", "At 633 nm, by axis, ε is −4.6 + 10i at 42° from a, −0.68 + 11i along b and 4.3 + 9.2i at 14° from c. Depending on the polarisation, the reflectance runs from 35 to 54%, a contrast of 19 points.", "The absorption of a small sphere of it in water has no strong, clear peak between 0.5 and 5 eV, but rises to 85 μm² per μm³ by 5 eV. The sphere's plasmon needs ε₁ near −3.5 and a small ε₂.", "From 1.25 eV to 4.43 eV, ε₁ is negative for one polarisation and positive for another, and that is the widest of several such stretches. But to count as hyperbolic it has to be larger in size than ε₂ in both, and no such range is 0.05 eV wide. Within that stretch it comes nearest at 1.76 eV, where ε is −6.0 + 13i at 46° from a and 4.2 + 8.3i at 18° from c."]}, "run_times": {"this_property": ["r²SCAN single point with independent-particle optics (10 atoms, 240 k-points, 120-point k-mesh for the optics, 181 bands, k·p interpolation between the k-points): 91 s on 16 vCPUs (AMD EPYC)."]}}